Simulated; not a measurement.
{"material": "amorphous Si₆₅Na₃₀B₅ oxide", "nominal_atomic_percent": {"B": 1.98, "Na": 11.88, "O": 60.4, "Si": 25.74}, "how_its_cells_were_made": "The learned potential PET-MAD-S 1.6 cooled 6 melts of about 101 atoms (starting temperature 4100 to 4500 K) at 110 to 120 K/ps, with its pressure corrected to DFT's, to 45% of their starting temperature, and then to 300 K in a few ps. VASP, in r²SCAN+rVV10 without spin, then relaxed each glass's atoms and volume at 0 K. Springs kept the hot anions from pairing. So fast a quench leaves more disorder than a real glass has, and the composition may really crystallise or unmix.", "cell": "Number 5 of 6. One cell's values scatter about the glass's.", "atoms_in_the_cell": {"B": 2, "Na": 12, "O": 61, "Si": 26}, "structure": {"method": "A learned potential's quench, last relaxed in r²SCAN+rVV10 by our DFT code.", "cubic_cell_side_angstrom": 11.117, "positions_angstrom": {"B": [[10.89, 1.4, 7.73], [3.86, 5.95, 10.96]], "Na": [[2.36, 10.76, 7.82], [3.49, 5.93, 2.8], [5.94, 9.4, 0.48], [7.16, 0.62, 9.4], [1.23, 5.09, 0.32], [9.21, 7.43, 2.08], [8.55, 2.55, 6.43], [8.3, 3.01, 10.18], [3.07, 0.35, 0.67], [10.65, 8.83, 7.95], [1.26, 8.1, 1.07], [9.57, 10.57, 1.71]], "O": [[7.53, 4.59, 4.72], [0.69, 4.43, 7.31], [1.37, 4.73, 4.63], [3.48, 9.51, 1.59], [9.36, 5.34, 2.96], [5.67, 6.37, 5.23], [6.53, 10.99, 5.28], [2.93, 2.18, 10.21], [10.1, 2.6, 8.17], [10.45, 0.2, 8.43], [6.21, 5.09, 8.56], [0.76, 0.86, 10.57], [8.98, 2.82, 2.71], [8.07, 8.52, 6.82], [3.65, 10.53, 4.09], [7.06, 2.59, 8.14], [5.32, 3.11, 10.81], [1.51, 8.71, 4.69], [2.87, 3.49, 2.86], [7.96, 0.46, 3.12], [10.18, 9.04, 5.42], [4.33, 8.0, 3.64], [3.41, 4.81, 10.23], [0.58, 6.72, 6.11], [9.4, 7.47, 9.6], [0.32, 3.94, 2.25], [8.26, 8.86, 0.66], [5.2, 8.81, 5.97], [4.96, 4.41, 3.73], [10.56, 6.52, 0.43], [5.64, 3.91, 6.27], [6.29, 2.4, 3.56], [9.43, 4.3, 0.47], [5.82, 10.02, 2.83], [9.89, 5.06, 9.14], [1.22, 1.63, 8.12], [5.17, 6.4, 10.69], [5.36, 0.42, 10.96], [7.89, 9.14, 4.14], [0.76, 3.53, 9.82], [10.01, 4.7, 5.49], [8.73, 6.9, 4.88], [0.77, 2.27, 4.13], [1.69, 8.76, 7.38], [0.1, 10.95, 4.07], [3.98, 1.98, 4.59], [7.09, 2.02, 1.11], [3.04, 6.48, 0.72], [10.5, 9.73, 10.52], [1.99, 0.61, 5.72], [4.42, 3.19, 8.35], [4.51, 1.96, 1.88], [6.27, 10.13, 7.85], [6.53, 7.66, 8.89], [7.77, 5.88, 10.57], [10.8, 8.79, 2.72], [8.25, 9.65, 9.24], [9.18, 0.91, 10.75], [10.67, 1.27, 6.29], [4.29, 0.15, 6.54], [3.18, 7.08, 5.84]], "Si": [[7.56, 2.01, 2.66], [8.91, 5.37, 4.51], [9.8, 4.08, 1.99], [3.5, 0.59, 5.16], [4.58, 7.56, 5.19], [4.54, 2.82, 3.3], [1.76, 7.88, 6.09], [1.42, 2.05, 9.67], [4.22, 9.51, 2.96], [4.03, 3.37, 9.89], [1.39, 3.58, 3.45], [5.92, 3.64, 7.85], [9.09, 8.83, 10.44], [7.29, 8.88, 8.2], [10.89, 3.96, 8.57], [10.4, 0.21, 10.07], [9.47, 5.96, 10.5], [6.45, 6.22, 9.7], [0.11, 9.32, 4.14], [5.56, 1.77, 0.62], [7.01, 10.46, 3.82], [5.58, 10.31, 6.41], [5.94, 4.79, 4.98], [0.43, 5.14, 5.89], [8.7, 8.43, 5.34], [0.56, 1.0, 5.08]]}}, "density": {"method": "The volume that VASP's r²SCAN+rVV10 gave after the learned potential's quench.", "known_error": "It was 4% from the measured density (root mean square) in 45 oxide glasses and dense films.", "g_per_cm3": 2.42}, "thermal_conductivity": {"method": "Calculated by the harmonic theory of Allen and Feldman, in r²SCAN+rVV10 without spin, by our plane-wave PAW DFT code. That relaxed the cell's atoms again at its volume, to 0.003 eV/Å, and found its force constants by perturbation theory, at 500 eV and Γ. They were interpolated to 4×4×4 wavevectors, with the long-ranged forces of the Born charges. A mode's diffusivity sums its couplings to the others by the heat flux, and we gave that sum's delta function a Gaussian's standard deviation of 1.3 meV, which is four spacings of the lower half of the modes. The modes have Bose–Einstein statistics, and the structure is frozen at every temperature. Anharmonicity, the long free paths of sound waves, any electrons' heat and a film's interfaces are left out.", "known_error": "It usually reads low, and it failed its check on films. For about 55 bulk oxide glasses at room temperature, it gave a median 0.8 of the measured value, and 0.65 to 1.1 for eight in ten. About a quarter of those were measured as diffusivities, which we multiplied by our own heat capacities. For 19 oxide and nitride films the median was 0.8 too, but that range was 0.5 to 1.6, and it predicted the changes between one laboratory's films no better than assuming none. In–Zn and In–Ga–Zn oxides read 0.45 to 0.75, and no oxide of Hf or Zr could be checked. Other temperatures are nearly unchecked, and the cold values can be much lower still, as Si₃N₄'s was at 100 K.", "at_300_k_w_per_m_k": 0.832, "along_x_y_and_z_at_300_k_w_per_m_k": [0.885, 0.922, 0.691], "by_temperature_w_per_m_k": {"100 K": 0.435, "150 K": 0.593, "200 K": 0.7, "250 K": 0.776, "300 K": 0.832, "400 K": 0.91, "500 K": 0.959, "600 K": 0.992}}, "dielectric_response": {"method": "Perturbation theory in r²SCAN+rVV10 by our DFT code, on a shifted 2×2×2 mesh, with the ions' part from the harmonic modes at Γ. One soft mode can dominate that part in a cell.", "known_error": "These weren't themselves checked against measurements. In 356 oxide cells both constants were a median 2% above those of a method in VASP, whose static constant erred by about 25% against measured oxides. That one was 1.6 to 1.8 times too high for five of nine films with much La or Zr, and only 0.4 to 0.6 of the four highest measured constants, those of Nb₂O₅, SrTa₂O₆, LaLuO₃ and a bismuth borate.", "electronic_dielectric_constant": 2.26, "static_dielectric_constant": 5.52, "mean_born_charges_e": {"B": 2.23, "Na": 1.08, "O": -1.62, "Si": 3.14}}, "run_times": ["r²SCAN+rVV10 relaxation, perturbation theory with a field and Allen–Feldman sums in our DFT code (101 atoms): 441 s on 16 vCPUs (AMD EPYC)."]}